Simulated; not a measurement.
{"formula": "In4AsS3", "space_group": "I4/mmm", "property": "relaxed structure and formation energy", "method": {"name": "r²SCAN", "program": "dft", "known_error": "On compounds other than oxides and halides in our tests, it missed measured formation enthalpies by 0.06 eV per atom and volumes by 1.6% on average. Its competing phases and elements may have used any of our builds. Put on one zero, their energies agreed within 0.13 meV per atom in nine of ten, but about one magnetic run in fifty ended in another state."}, "notes": ["A learned potential took the relaxation's first steps, and DFT finished it. No distortion of lower symmetry was looked for, except any that an order of spins or orbitals brings, so the crystal may be unstable against one.", "The hull is built from a list of measured and predicted phases of these elements, in the same method. Most of those were relaxed by a learned potential and then loosely by DFT, which in a few left the potential's cell as it was.", "The states at the Fermi level are averaged over about 0.1 eV.", "A label such as In1 counts that element's sites, in the structure's order.", "Our list of phases has no other structure of this formula, so none was compared."], "values": {"formation_energy_eV_per_atom": -0.506, "energy_above_hull_meV_per_atom": 122, "cohesive_energy_eV_per_atom": 3.17, "band_gap_eV": 0.0, "states_at_fermi_level_per_eV_per_atom": 0.34, "unenhanced_sommerfeld_coefficient_mJ_per_K2_per_mol_of_atoms": 0.81, "density_g_per_cm3": 5.86, "volume_Å3_per_atom": 22.33, "magnetic_order": "none", "dimensions_of_bonding": 3, "is_polar": false, "nearest_neighbours_Å": {"In–As": 2.81, "In–S": 2.81}, "neighbours": {"In1": "4 S (2 at 2.81 and 2 at 2.82 Å) and 2 As at 2.82 Å [InS₄As₂ octahedron]", "In2": "1 As at 2.81 Å and 5 S (1 at 2.81 and 4 at 2.82 Å) [InAsS₅ octahedron]", "As": "6 In (2 at 2.81 and 4 at 2.82 Å)", "S1": "6 In (2 at 2.81 and 4 at 2.82 Å)", "S2": "6 In (2 at 2.81 and 4 at 2.82 Å)"}, "shortest_distances_of_other_pairs_Å": {"In–In": 3.98}, "lowest_mixture_of_other_formulas": [{"formula": "InS", "space_group": "P6_3/mmc", "share_of_atoms": 0.75, "formation_energy_eV_per_atom": -0.707, "structure_is_by_analogy": true}, {"formula": "InAs", "space_group": "F-43m", "share_of_atoms": 0.25, "formation_energy_eV_per_atom": -0.39, "structure_is_from": "the Materials Project"}], "energy_above_that_mixture_meV_per_atom": 122}, "structure": {"cell": {"a": 5.639, "c": 11.236}, "sites": [["In", "4c", 0, 0.5, 0], ["In", "4e", 0, 0, 0.2498], ["As", "2a", 0, 0, 0], ["S", "2b", 0, 0, 0.5], ["S", "4d", 0, 0.5, 0.25]], "relaxed_in": "r²SCAN", "before_relaxation": {"source": "a calculated one from the Alexandria database", "space_group": "I4/mmm", "cell": {"a": 5.7, "c": 11.304}, "sites": [["In", "4c", 0, 0.5, 0], ["In", "4e", 0, 0, 0.2508], ["As", "2a", 0, 0, 0], ["S", "2b", 0, 0, 0.5], ["S", "4d", 0, 0.5, 0.25]]}}, "notes_on_the_results": {"notes": ["Through its 2 As and 4 S, In1 shares edges with 12 In, and corners with 6 In (In–S/As–In 180°). Through its 1 As and 5 S, In2 shares edges with 12 In, and corners with 6 In (In–As/S–In 180°).", "The formation energy is relative to tetragonal In, black As (not its usual form) and orthorhombic S₈.", "The InS in the mixture lies 5 meV per atom below a measured form, which is in space group Pnnm (COD 1540925).", "No moments survive from a start with parallel spins."]}, "run_times": {"relaxation_and_ground_state": ["The learned potential PET-MAD, first guess at the structure, which DFT may not use (8 atoms): 12 s on 4 vCPUs (AMD EPYC).", "r²SCAN single point, 4 runs (8 atoms): from 7 s (200 k-points, light settings) to 21 s (600 k-points) on 4 vCPUs (Intel Xeon), summing to 51 s.", "r²SCAN relaxation, 2 runs (8 atoms, 4 steps): 7 s (200 k-points) and 20 s (600 k-points) on 4 vCPUs.", "r²SCAN single point with band energies (8 atoms, 245 k-points, bands at 114 k-points): 22 s on 4 vCPUs (Intel Xeon Platinum 8124M).", "Together these used 7.5 vCPU-minutes."]}}